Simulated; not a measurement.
{"formula": "Au5Zn", "space_group": "C2/m", "property": "relaxed structure and formation energy", "method": {"name": "r²SCAN", "program": "dft", "known_error": "On alloys and other crystals with few anions or none in our tests, it missed measured formation enthalpies by 0.05 eV per atom and volumes by 1.5% on average. Its competing phases and elements may have used any of our builds. Put on one zero, their energies agreed within 0.13 meV per atom in nine of ten, but about one magnetic run in fifty ended in another state."}, "notes": ["A learned potential took the relaxation's first steps, and DFT finished it. No distortion of lower symmetry was looked for, except any that an order of spins or orbitals brings, so the crystal may be unstable against one.", "The values with spin–orbit coupling rest on a further run, with no atom moved. All the others leave it out.", "The hull is built from a list of measured and predicted phases of these elements, in the same method. Most of those were relaxed by a learned potential and then loosely by DFT, which in a few left the potential's cell as it was.", "In our tests the cohesive energies of 22 transition metals missed by 0.4 eV per atom on average, and a compound carries its elements' errors in proportion.", "The states at the Fermi level are averaged over about 0.1 eV.", "A label such as Au1 counts that element's sites, in the structure's order.", "The formation energy is relative to fcc Au and hcp Zn."], "structure": {"cell": {"a": 4.974, "b": 8.83, "c": 4.935, "beta": 109.66}, "sites": [["Au", "2a", 0, 0, 0], ["Au", "4g", 0, 0.3387, 0], ["Au", "4h", 0, 0.1661, 0.5], ["Zn", "2d", 0, 0.5, 0.5]], "relaxed_in": "r²SCAN", "before_relaxation": {"source": "a calculated one from the Alexandria database", "space_group": "C2/m", "cell": {"a": 5.12, "b": 8.565, "c": 5.116, "beta": 110.03}, "sites": [["Au", "2a", 0, 0, 0], ["Au", "4g", 0, 0.3364, 0], ["Au", "4h", 0, 0.1689, 0.5], ["Zn", "2d", 0, 0.5, 0.5]]}}, "values": {"formation_energy_eV_per_atom": -0.076, "energy_above_hull_meV_per_atom": 24, "cohesive_energy_eV_per_atom": 3.17, "band_gap_eV": 0.0, "states_at_fermi_level_per_eV_per_atom": 0.28, "unenhanced_sommerfeld_coefficient_mJ_per_K2_per_mol_of_atoms": 0.65, "density_g_per_cm3": 17.09, "volume_Å3_per_atom": 17.01, "magnetic_order": "none", "formation_energy_with_spin_orbit_eV_per_atom": -0.081, "band_gap_with_spin_orbit_eV": 0.0, "states_at_fermi_level_with_spin_orbit_per_eV_per_atom": 0.28, "dimensions_of_bonding": 3, "is_polar": false, "nearest_neighbours_Å": {"Au–Au": 2.85, "Au–Zn": 2.85}, "neighbours": {"Au1": "2 Zn at 2.85 Å and 10 Au (8 at 2.87 and 2 at 2.99 Å) [cuboctahedron]", "Au2": "10 Au at 2.85 to 2.99 Å and 2 Zn at 2.85 Å [cuboctahedron]", "Au3": "9 Au at 2.85 to 2.93 Å and 3 Zn (2 at 2.89 and 1 at 2.95 Å) [cuboctahedron]", "Zn": "12 Au (6 at 2.85, 4 at 2.89 and 2 at 2.95 Å) [cuboctahedron]"}, "lowest_mixture_of_other_formulas": [{"formula": "Au3Zn", "space_group": "Cmce", "share_of_atoms": 0.667, "formation_energy_eV_per_atom": -0.149, "structure_is_from": "the Materials Project"}, {"formula": "Au", "share_of_atoms": 0.333}], "energy_above_that_mixture_meV_per_atom": 24}, "notes_on_the_results": {"notes": ["Another structure of this formula, one from Alexandria in space group Cmmm, lies 14 meV per atom below the crystal. That structure has a formation energy of −0.089 eV per atom and 17.0 Å³ per atom, and is listed with 6 atoms in its primitive cell. On its own mesh of k-points, that structure's gap is zero in r²SCAN.", "No lower state came from starting with parallel spins."]}, "run_times": {"relaxation_and_ground_state": ["The learned potential PET-MAD, first guess at the structure, which DFT may not use (6 atoms): 11 s on 4 vCPUs (AMD EPYC).", "r²SCAN single point, 5 runs (6 atoms): from 7 s (288 k-points, light settings) to 95 s (10×10×10 k-mesh) on 4 vCPUs, summing to 3.0 min.", "r²SCAN relaxation, 2 runs (6 atoms): 7 s (360 k-points, 7 steps) and 13 s (10×10×10 k-mesh, 5 steps) on 16 vCPUs (AMD EPYC).", "r²SCAN single point with band energies (6 atoms, 8×8×8 k-mesh, bands at 631 k-points): 9 s on 16 vCPUs (AMD EPYC).", "r²SCAN single point with density of states (6 atoms, 192 k-points, 1,536-point k-mesh for the density of states): 8 s on 16 vCPUs (AMD EPYC).", "r²SCAN+SOC single point with density of states (6 atoms, 192 k-points, 1,536-point k-mesh for the density of states): 23 s on 16 vCPUs (AMD EPYC).", "Together these used 29 vCPU-minutes."]}}